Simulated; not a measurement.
{"material": "amorphous Ge₀.₈Ta₀.₂O₂.₁ on 4H-SiC", "family": "amorphous insulators on GaN and silicon carbide", "design": {"channel": "4H-SiC", "host": "Ge", "guest": "Ta", "share": 0.2, "nitrogen": 0}, "what": "one cell of amorphous Ge₀.₈Ta₀.₂O₂.₁", "formula": "Ta8Ge32O84", "method": "Quenched from the melt with the learned potential PET-MAD, which also gave the vibrations, and relaxed with its cell in r²SCAN (our DFT code). The gap with vibrations is from one snapshot, so its difference from the gap at rest is noisy. A gap is at Γ. It passes over one filled level for every 20 anions, and up to as many empty ones that are spread over fewer than ten atoms. The optical permittivity is from r²SCAN in VASP.", "check_against_measurements": {"summary": "Barriers for holes were compared with 18 photoemission values from three groups, mostly of simple oxides on GaN. A change of insulator within one group's values was 0.63 eV off, against 1.03 eV for predicting no change, but among the metal oxides alone it was hardly better than predicting no change. Barriers for electrons failed the same check (1.6 eV off, no better than no change), and oxynitrides, the interface's own dipole and the other properties are unchecked.", "properties": {"barrier for holes": {"bar": "missed, with an error in a change of 0.63 eV, where 0.5 was allowed and predicting no change gives 1.03", "least_change_taken_as_resolved": "0.65 eV"}}, "failed": {"barrier for electrons": "an error in a change of 1.63 eV, against a bar of 0.50 and 1.60 for predicting no change"}}, "known_limit": "Against 12 measured cases on GaN and SiC, ten of this method's conduction edges were within about 0.8 eV, as often high as low. MgO's was about 3 eV too low, and that of an oxide of Al and Ti 1.5 eV too high. So a change in the barrier for electrons between insulators was no better than predicting none.", "caveats": ["By our own rule, a cell is partly crystallised if its cations' strongest Bragg peak is over half a perfect crystal's. Glassy ones have 0.15 to 0.4 of it, and some lie between.", "The hybrid's gaps of these glasses can miss those of real films by about 2 eV either way. Silica's is 9.9 eV against a measured 8.9 (Afanas'ev and Stesmans, 2000), and MgO's barriers on GaN are 2.3 eV for holes and 0.1 for electrons, against a measured 1.2 and 2.8 (Supardan and colleagues, 2019)."], "quench_ps": 14.7, "partly_crystallised": false, "density_g_cm3": 4.21, "optical_permittivity_zz": 2.755, "gap_ev": {"r2scan": 4.014, "hse06": 5.187, "dielectric_dependent_pbe0": 7.124, "dielectric_dependent_pbe0_with_vibrations": 6.857}, "cations": {"Ge": {"anions_around": 4.062, "median_bond_angstrom": 1.75}, "Ta": {"anions_around": 5.375, "median_bond_angstrom": 1.922}}, "largest_force_left_ev_angstrom": 0.052, "structure_from_learned_potential": {"lattice_angstrom": [[12.765, 0.0, 0.0], [0.0, 12.765, 0.0], [0.0, 0.0, 12.765]], "sites_fractional": [["O", 0.4794, 0.5756, 0.5998], ["O", 0.1617, 0.955, 0.4839], ["O", 0.3275, 0.9606, 0.9879], ["O", 0.6432, 0.0954, 0.2406], ["Ge", 0.8017, 0.8621, 0.9474], ["O", 0.7615, 0.7313, 0.9352], ["O", 0.649, 0.2829, 0.8418], ["Ge", 0.347, 0.6017, 0.5753], ["Ge", 0.949, 0.4465, 0.3607], ["O", 0.2984, 0.7111, 0.1769], ["O", 0.0781, 0.1615, 0.7018], ["O", 0.0263, 0.6853, 0.9621], ["Ta", 0.592, 0.3855, 0.3167], ["Ge", 0.04, 0.989, 0.4444], ["O", 0.0352, 0.474, 0.9315], ["Ge", 0.5987, 0.0622, 0.5986], ["O", 0.6313, 0.5684, 0.0224], ["O", 0.4638, 0.2282, 0.1981], ["O", 0.0053, 0.7098, 0.36], ["Ge", 0.9608, 0.1177, 0.6509], ["O", 0.0211, 0.3655, 0.6229], ["O", 0.7254, 0.602, 0.5891], ["O", 0.5053, 0.9922, 0.6674], ["Ge", 0.035, 0.7986, 0.8871], ["O", 0.5924, 0.0446, 0.4622], ["O", 0.2738, 0.1211, 0.139], ["Ge", 0.3239, 0.2397, 0.1843], ["O", 0.876, 0.8644, 0.2482], ["O", 0.5001, 0.3811, 0.6993], ["O", 0.8475, 0.5239, 0.4099], ["O", 0.4317, 0.5664, 0.8179], ["Ge", 0.7988, 0.9464, 0.7195], ["Ge", 0.5157, 0.5177, 0.7185], ["O", 0.9273, 0.429, 0.2261], ["O", 0.8068, 0.4231, 0.6502], ["O", 0.3408, 0.9228, 0.5466], ["Ge", 0.369, 0.9784, 0.666], ["Ge", 0.6534, 0.1287, 0.3733], ["O", 0.2859, 0.5004, 0.251], ["O", 0.288, 0.5075, 0.6741], ["Ge", 0.753, 0.6339, 0.0327], ["O", 0.2147, 0.3167, 0.7133], ["Ta", 0.3062, 0.4193, 0.3709], ["O", 0.277, 0.216, 0.8932], ["O", 0.015, 0.7802, 0.752], ["O", 0.7611, 0.6973, 0.1553], ["Ta", 0.9206, 0.1753, 0.3621], ["O", 0.8539, 0.5446, 0.0308], ["Ta", 0.2132, 0.1719, 0.7641], ["O", 0.634, 0.5576, 0.7646], ["Ge", 0.5528, 0.2293, 0.9283], ["O", 0.1262, 0.7589, 0.5395], ["Ge", 0.563, 0.7565, 0.2895], ["Ge", 0.2466, 0.9408, 0.8797], ["O", 0.9236, 0.0047, 0.7165], ["O", 0.9499, 0.3126, 0.4078], ["O", 0.4853, 0.1784, 0.816], ["O", 0.4485, 0.8225, 0.3223], ["O", 0.0204, 0.0689, 0.3305], ["Ge", 0.3011, 0.5311, 0.8133], ["Ge", 0.9057, 0.7287, 0.6873], ["O", 0.3102, 0.1054, 0.6775], ["O", 0.5929, 0.1989, 0.6184], ["O", 0.9352, 0.6718, 0.5656], ["O", 0.8096, 0.8224, 0.6639], ["Ge", 0.8386, 0.3359, 0.177], ["O", 0.7474, 0.9377, 0.8465], ["O", 0.7856, 0.4703, 0.8511], ["O", 0.1769, 0.5588, 0.0739], ["O", 0.2175, 0.362, 0.4874], ["O", 0.8647, 0.2139, 0.6499], ["O", 0.6514, 0.4729, 0.41], ["O", 0.9375, 0.8804, 0.9378], ["Ge", 0.7622, 0.5344, 0.7217], ["Ge", 0.904, 0.3379, 0.6937], ["Ge", 0.3335, 0.9998, 0.1179], ["O", 0.6014, 0.6692, 0.3862], ["O", 0.4462, 0.3914, 0.3757], ["O", 0.2722, 0.2869, 0.2998], ["O", 0.7893, 0.1266, 0.4022], ["O", 0.9331, 0.3302, 0.8255], ["O", 0.403, 0.5547, 0.062], ["O", 0.4659, 0.3257, 0.9739], ["Ge", 0.5423, 0.1224, 0.153], ["Ge", 0.5299, 0.5726, 0.1136], ["O", 0.1733, 0.0479, 0.8415], ["Ge", 0.3288, 0.3228, 0.9595], ["Ta", 0.7277, 0.6057, 0.4473], ["O", 0.7562, 0.9089, 0.0677], ["O", 0.7219, 0.0236, 0.64], ["O", 0.6538, 0.8562, 0.2626], ["O", 0.7134, 0.3498, 0.2283], ["O", 0.9835, 0.1003, 0.5146], ["O", 0.9381, 0.8988, 0.4556], ["O", 0.1614, 0.8406, 0.9132], ["O", 0.2728, 0.4282, 0.8961], ["O", 0.3189, 0.7313, 0.5882], ["O", 0.6058, 0.2537, 0.3874], ["O", 0.2862, 0.3307, 0.089], ["O", 0.5442, 0.4756, 0.2077], ["Ge", 0.1146, 0.5814, 0.9555], ["Ge", 0.2923, 0.581, 0.1404], ["Ge", 0.7609, 0.8325, 0.1816], ["O", 0.0613, 0.5108, 0.3999], ["Ta", 0.8915, 0.4287, 0.9372], ["O", 0.5303, 0.6967, 0.1702], ["O", 0.8493, 0.3287, 0.0419], ["O", 0.1169, 0.5512, 0.5929], ["O", 0.7934, 0.7351, 0.4107], ["O", 0.202, 0.6162, 0.8523], ["O", 0.5995, 0.1537, 0.031], ["O", 0.2471, 0.7798, 0.3806], ["Ge", 0.904, 0.8002, 0.3662], ["Ge", 0.2429, 0.8307, 0.5092], ["O", 0.3092, 0.5443, 0.4588], ["O", 0.3283, 0.9052, 0.7745], ["Ge", 0.5609, 0.2637, 0.733], ["Ta", 0.0548, 0.6438, 0.4892], ["Ge", 0.3226, 0.8051, 0.2719], ["Ta", 0.1595, 0.4099, 0.6106], ["O", 0.8604, 0.6244, 0.7595], ["O", 0.8887, 0.2145, 0.2263], ["O", 0.4685, 0.0089, 0.1421], ["O", 0.2765, 0.9184, 0.2097]]}, "structure_after_r2scan": {"lattice_angstrom": [[12.321, 0.184, 0.113], [0.184, 12.928, 0.022], [0.113, 0.022, 12.673]], "sites_fractional": [["O", 0.4622, 0.5652, 0.5874], ["O", 0.1316, 0.9388, 0.5496], ["O", 0.2847, 0.9513, 0.0221], ["O", 0.6293, 0.0905, 0.2384], ["Ge", 0.7867, 0.8567, 0.9403], ["O", 0.7605, 0.7249, 0.9262], ["O", 0.6647, 0.3016, 0.8324], ["Ge", 0.3276, 0.6104, 0.5801], ["Ge", 0.9742, 0.4227, 0.3518], ["O", 0.2736, 0.7401, 0.199], ["O", 0.0766, 0.1511, 0.6983], ["O", 0.0077, 0.6927, 0.9575], ["Ta", 0.5873, 0.3848, 0.3099], ["Ge", 0.0361, 0.9726, 0.4578], ["O", 0.0394, 0.4789, 0.9409], ["Ge", 0.605, 0.0631, 0.5967], ["O", 0.6173, 0.5773, 0.0125], ["O", 0.4652, 0.2485, 0.2007], ["O", 0.0264, 0.6871, 0.3404], ["Ge", 0.9547, 0.1038, 0.657], ["O", 0.0157, 0.34, 0.608], ["O", 0.7377, 0.5922, 0.5784], ["O", 0.5141, 0.0, 0.6778], ["Ge", 0.0273, 0.7978, 0.873], ["O", 0.5847, 0.0487, 0.4609], ["O", 0.2727, 0.1256, 0.1737], ["Ge", 0.3195, 0.2507, 0.1905], ["O", 0.884, 0.8452, 0.2312], ["O", 0.5026, 0.3806, 0.6901], ["O", 0.8823, 0.5066, 0.4157], ["O", 0.4296, 0.5654, 0.8114], ["Ge", 0.7958, 0.9329, 0.7165], ["Ge", 0.5124, 0.5154, 0.707], ["O", 0.933, 0.4104, 0.221], ["O", 0.7968, 0.4089, 0.6515], ["O", 0.3394, 0.9349, 0.5641], ["Ge", 0.374, 0.987, 0.6824], ["Ge", 0.644, 0.1316, 0.3693], ["O", 0.2875, 0.5264, 0.2583], ["O", 0.265, 0.5204, 0.681], ["Ge", 0.7462, 0.6309, 0.0257], ["O", 0.196, 0.3207, 0.7334], ["Ta", 0.289, 0.4349, 0.3735], ["O", 0.2836, 0.2186, 0.8992], ["O", 0.0235, 0.7684, 0.7381], ["O", 0.7503, 0.6905, 0.1502], ["Ta", 0.928, 0.1597, 0.3574], ["O", 0.8464, 0.5362, 0.0358], ["Ta", 0.2058, 0.1752, 0.7759], ["O", 0.6322, 0.5613, 0.7489], ["Ge", 0.5708, 0.2507, 0.9265], ["O", 0.1456, 0.7364, 0.5179], ["Ge", 0.5643, 0.7412, 0.3007], ["Ge", 0.2364, 0.948, 0.8943], ["O", 0.924, 0.9899, 0.7221], ["O", 0.9696, 0.2913, 0.3992], ["O", 0.5044, 0.1879, 0.8208], ["O", 0.4427, 0.7821, 0.3622], ["O", 0.036, 0.0514, 0.3403], ["Ge", 0.2942, 0.5372, 0.8194], ["Ge", 0.9159, 0.7172, 0.6679], ["O", 0.313, 0.1143, 0.6915], ["O", 0.6081, 0.1981, 0.6155], ["O", 0.9468, 0.6798, 0.5387], ["O", 0.8087, 0.8088, 0.6653], ["Ge", 0.8426, 0.3193, 0.1718], ["O", 0.7258, 0.9294, 0.8386], ["O", 0.7882, 0.4782, 0.8504], ["O", 0.1565, 0.5888, 0.0935], ["O", 0.2368, 0.3653, 0.5069], ["O", 0.8545, 0.2007, 0.6707], ["O", 0.6727, 0.4572, 0.3956], ["O", 0.924, 0.8828, 0.9177], ["Ge", 0.7674, 0.5294, 0.7152], ["Ge", 0.9007, 0.3253, 0.6927], ["Ge", 0.346, 0.0184, 0.1202], ["O", 0.6124, 0.6453, 0.3833], ["O", 0.437, 0.4141, 0.3772], ["O", 0.2596, 0.3091, 0.3008], ["O", 0.7848, 0.1298, 0.3943], ["O", 0.9456, 0.3364, 0.8209], ["O", 0.386, 0.5787, 0.0653], ["O", 0.47, 0.3393, 0.973], ["Ge", 0.5514, 0.1501, 0.1412], ["Ge", 0.5193, 0.5795, 0.1128], ["O", 0.1637, 0.0597, 0.8617], ["Ge", 0.3292, 0.3282, 0.9601], ["Ta", 0.7477, 0.5871, 0.4369], ["O", 0.7419, 0.8992, 0.0652], ["O", 0.7322, 0.0106, 0.6233], ["O", 0.6488, 0.8454, 0.27], ["O", 0.7099, 0.3294, 0.2204], ["O", 0.9643, 0.0827, 0.5184], ["O", 0.9418, 0.8782, 0.4387], ["O", 0.1546, 0.8424, 0.8982], ["O", 0.2673, 0.4344, 0.9015], ["O", 0.3257, 0.7429, 0.5976], ["O", 0.5879, 0.2543, 0.3833], ["O", 0.2774, 0.3318, 0.089], ["O", 0.5443, 0.4766, 0.1992], ["Ge", 0.1044, 0.5928, 0.9675], ["Ge", 0.2783, 0.6132, 0.153], ["Ge", 0.756, 0.8225, 0.1795], ["O", 0.0974, 0.4803, 0.38], ["Ta", 0.8954, 0.4283, 0.9365], ["O", 0.5173, 0.6974, 0.1794], ["O", 0.8567, 0.3217, 0.0359], ["O", 0.0798, 0.5341, 0.596], ["O", 0.8056, 0.7119, 0.3828], ["O", 0.2009, 0.6276, 0.8692], ["O", 0.6328, 0.1968, 0.0373], ["O", 0.2381, 0.8606, 0.3849], ["Ge", 0.9204, 0.7794, 0.3479], ["Ge", 0.2425, 0.8418, 0.5248], ["O", 0.2604, 0.568, 0.467], ["O", 0.3408, 0.9239, 0.8003], ["Ge", 0.5749, 0.2685, 0.7276], ["Ta", 0.0767, 0.624, 0.4721], ["Ge", 0.3322, 0.8246, 0.2879], ["Ta", 0.1496, 0.4044, 0.6193], ["O", 0.8784, 0.6085, 0.7379], ["O", 0.8994, 0.1987, 0.2191], ["O", 0.469, 0.0671, 0.0725], ["O", 0.3768, 0.9339, 0.2214]]}, "run_times": ["r²SCAN and HSE06 on the channel's crystal in our DFT code (8 atoms): 8 s on 16 vCPUs (Intel Xeon).", "melt, quench and vibrations of the glass with PET-MAD, 6 runs (124 atoms): 3,157 to 3,277 s each on 4 vCPUs (AMD EPYC).", "r²SCAN relaxation of the glass in our DFT code, 6 runs (124 atoms): 224 to 612 s each on 16 vCPUs (AMD EPYC).", "levels of the glass in our DFT code, once with HSE06 and twice with dielectric-dependent PBE0, 6 runs (124 atoms): 519 to 824 s each on 16 vCPUs (AMD EPYC).", "melt and quench of the insulator on the channel with PET-MAD, 10 runs (273 atoms): 649 to 1,565 s each on 16 vCPUs (AMD EPYC, Intel Xeon).", "r²SCAN relaxation of the stack in our DFT code, 10 runs (369 atoms): 189 to 391 s each on 16 vCPUs (AMD EPYC, Intel Xeon)."]}